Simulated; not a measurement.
{"property": "adsorption energy", "adsorbate": "SiHCl3", "adsorbate_name": "trichlorosilane", "adsorbate_formula": "HCl3Si", "surface": "bare Cu(111)", "series": ["Adsorption of the chlorosilanes on bare Cu(111), changing the number of Cl", "Adsorption of SiHCl3 on the close-packed faces of bare metals, changing the metal", "Adsorption of SiHCl3 on the metals, nitrides and oxides that meet in selective deposition, changing the surface"], "definition": "The energy of the slab with one adsorbate, less those of the relaxed clean slab and the free adsorbate, so that a negative one means binding. It has no zero-point, thermal or spin–orbit term.", "method": "Plane-wave PAW DFT, with a dipole correction and Gaussian smearing of 0.2 eV, extrapolated to none. r²SCAN+rVV10 relaxed the slabs at a cutoff of 570 eV with a shifted 2×2 mesh, and their energies are single points with a shifted 4×4 mesh. rev-vdW-DF2 and vdW-DF2 each relaxed the lowest structure and its references again, with no search of its own (so a looser form may be lower in it) and with the slab scaled to its own lattice, at 510 eV (570 for vdW-DF2). The free adsorbate is in a box, at Γ with 0.01 eV of smearing. The DFT code's cutoffs are the middle of a smooth edge, and its single points have its search for lower electronic states. The slab's runs have no spin.", "slab": "The slab was cut from the bulk crystal, with 4 atomic layers. The lowest 2 are held at the bulk's places. Its cell has 64 Cu, and one adsorbate on one side, which is 1.14 per nm².", "search": "The learned potential PET-MAD with D3 and another learned potential proposed poses from 208 starts and 48 further moves. DFT took a few steps in 10 trials, and went on to relax 5. The search was for the whole molecule, and didn't look for its reactions, whose products may lie much lower. Starts were put in contact, so a barrier may lie between the gas and a structure here.", "known_errors": "Against 16 measured energies of NH₃ and small organic molecules on Cu, Ag, Au and Pt, r²SCAN+rVV10 failed our check. It missed them by 0.22 eV on average (31% of their mean), always binding too strongly, and changes between like cases by 0.22 eV (42%). The other methods' errors in the energies were 11% in rev-vdW-DF2, 34% in vdW-DF2 and 55% in RPBE (4 cases). None of those adsorbates had Cl or Si. Against the RPA on its own structures, on Cu, Ru, Mo and TiN, r²SCAN+rVV10 bound molecules more strongly by 0.42 eV on average (44%, in 38 cases), and atoms and radicals by 0.45 eV (12%, in 17). rev-vdW-DF2 did so by 21% and 13%. In 70 random cases, two searches that were at least as thorough as this one differed by over 0.05 eV in five (by up to 1.2 eV, or about 50%), and in a sixth only one of them found a minimum with the molecule whole. So a lower structure is missed in a few per cent or more. In 25 cases, 1.3 to 2 times the area moved the energy by 0.02 eV on average (1%), and 0.19 at most. On ten metallic faces two more held layers moved CO's and O's energies by 0.06 eV on average (2%), and by 0.13 at most.", "adsorption_energy_eV": {"r²SCAN+rVV10": -0.49, "rev-vdW-DF2": -0.37, "vdW-DF2": -0.35}, "agreement": "The 3 functionals agree on the sign. They span 0.14 eV, or 29% of r²SCAN+rVV10's value.", "lower_product_from_another_start": {"about": "So in r²SCAN+rVV10 the whole adsorbate is at best metastable. The barrier to this wasn't calculated and may be high, and other products may lie lower.", "binding": "It is split into Cl2HSi (bonded to the surface's Cu) and Cl (bonded to the surface's Cu). Within the adsorbate 1 Si–Cl bond opened.", "energy_from_the_same_zero_eV": {"r²SCAN+rVV10": -1.31, "rev-vdW-DF2": -0.91, "vdW-DF2": -0.26}}, "in_r²SCAN+rVV10": {"geometry": {"about": "A bond here is a distance within 0.4 Å of the sum of two covalent radii, or 0.3 Å with H.", "binding": "No atom of it is within bonding distance of the surface, and it has no ordinary hydrogen bond.", "pair_that_comes_nearest_to_a_bond_ang": {"adsorbate Cl to surface Cu": 3.17}, "height_of_its_lowest_Cl_over_the_outermost_Cu_ang": 3.15, "its_most_changed_bonds_free_and_adsorbed_ang": {"Si–Cl": [[2.03, 2.033], [2.03, 2.033], [2.03, 2.033]], "Si–H": [[1.466, 1.467]]}, "largest_move_in_the_slab_but_for_H_ang": {"Cu": 0.01}, "shortest_distance_to_its_periodic_images_ang": 6.75}, "parts_of_the_energy_eV": {"straining_the_slab": 0.0, "straining_the_adsorbate": 0.0, "joining_the_two_in_those_shapes": -0.49}, "rVV10's_term_within_the_whole_eV": -0.38, "bader_charges_e": {"net_on_the_adsorbate's_atoms": -0.03}, "dipole_of_the_free_adsorbate_debye": 0.76, "work_function_clean_and_covered_eV": [4.93, 4.15], "d_band_centre_of_the_clean_site_from_the_fermi_level_eV": {"Cu": -2.6}, "vibrations": {"about": "Harmonic and unscaled. The slab is fixed. Modes against the surface are rough, and those under 100 cm⁻¹ aren't listed.", "free_per_cm": [2303, 805, 803, 595, 593, 489, 250, 173, 173], "adsorbed_per_cm": [2296, 785, 785, 577, 576, 481, 242, 170, 170], "change_of_zero_point_energy_on_adsorption_eV": 0.0}, "other_relaxed_structures": [{"binding": "Its H is near enough to the surface's Cu for a long or partial bond.", "closest_bonds": ["adsorbate H (which had bonds to 1 Si) to surface Cu, 1.98 Å"], "energy_from_the_same_zero_eV": -0.48}], "structure": {"about": "In Å, from the slab's nearest atom, with z along the outward normal.", "cell_ang": [[10.07, 0.0, 0.0], [-5.035, 8.721, 0.0], [0.0, 0.0, 27.0]], "adsorbate": ["Si 1.27 -0.73 3.81", "H 1.27 -0.73 5.28", "Cl -0.39 0.22 3.14", "Cl 1.27 -2.65 3.14", "Cl 2.93 0.23 3.14"], "nearest_atoms_of_the_slab": ["Cu 0.00 0.00 0.00", "Cu 1.26 -2.19 0.00", "Cu 2.53 0.00 0.00", "Cu 2.52 -4.37 -0.02", "Cu 5.05 0.00 -0.02", "Cu 3.78 2.18 -0.02", "Cu 0.00 -4.37 -0.02", "Cu -2.52 0.00 -0.02", "Cu -1.26 2.18 -0.02", "Cu 3.79 -2.19 -0.02"]}}, "as_the_other_functionals_relaxed_it": {"rev-vdW-DF2": {"lattice_longer_by_percent": 1.3, "distance_from_its_Cl_to_Cu_ang": 3.33}, "vdW-DF2": {"lattice_longer_by_percent": 5.4, "distance_from_its_Cl_to_Cu_ang": 3.62}}, "orbital_levels_from_the_vacuum_eV": {"about": "An empty level within 1.2 eV of the vacuum is left out.", "r²SCAN+rVV10": {"free_adsorbate": {"highest_filled": -8.33}}}, "runs_below": "They are those on the slab with its adsorbate, and any that ran out of memory. The references' had like inputs, and are left out with their warnings. The first steps were stopped after six on purpose, which the DFT code can call a failure.", "run_times": ["relaxations with a learned potential, and not DFT (69 atoms): 6 s on one shared H100.", "search for poses with the learned potential PET-MAD-S 1.6.0 and D3 (69 atoms): 541 s on 16 vCPUs (Intel Xeon).", "r²SCAN+rVV10 first steps from several poses in the DFT code, 3 runs (69 atoms): 377 to 873 s each on 8 vCPUs (AMD EPYC).", "r²SCAN+rVV10 relaxation, 5 runs (69 atoms): 78 to 336 s each on 8 vCPUs (AMD EPYC).", "r²SCAN+rVV10 forces at displaced structures, for vibrations, in the DFT code, 2 runs (69 atoms): 2,015 to 2,021 s each on 8 vCPUs (AMD EPYC).", "r²SCAN+rVV10 single point, 5 runs (69 atoms): 266 to 598 s each on 16 vCPUs (AMD EPYC).", "rev-vdW-DF2 relaxation, 2 runs (69 atoms): 176 to 207 s each on 8 vCPUs (AMD EPYC).", "rev-vdW-DF2 single point, 2 runs (69 atoms): 80 to 84 s each on 16 vCPUs (AMD EPYC).", "vdW-DF2 relaxation, 2 runs (69 atoms): 210 to 709 s each on 8 vCPUs (AMD EPYC).", "vdW-DF2 single point, 2 runs (69 atoms): 90 to 108 s each on 16 vCPUs (AMD EPYC)."]}